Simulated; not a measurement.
{"formula": "InSiSe3", "space_group": "C2/m", "property": "point defect", "of": {"defect": "S on Se's site", "site": ["Se", "4i", 0.3118, 0, 0.3888]}, "method": {"name": "HSE06 supercell at one k-point, with the atoms held where r²SCAN+rVV10 left them after a search in PBEsol, and corrected for its size", "program": "VASP 6.6.1, with our DFT code for the band gap and the permittivities, our DFT code for the step to the valence-band top, and pydefect 0.10.1 for the correction", "known_error": "This sort of defect wasn't checked systematically, but donors' levels deeper than 0.1 eV were 0.3 eV from measured ones on average, and anion vacancies' 0.5 eV. Any check of this hybrid's levels against measurement, here or in the notes, used r²SCAN's step from the supercell's highest filled level to the valence-band top. None was repeated with the hybrid's own step, which is used here. That step is calculated in our DFT code, and is taken to be the same in VASP."}, "notes": ["Charges from +2 to −2 were calculated, in a supercell of 50 atoms whose images lie 10.4 Å apart. There, at one mean-value k-point, away from Γ, VASP relaxed 17 defect structures with PBEsol, and then, with r²SCAN+rVV10, the best at each charge that the defect held. A relaxation stops, often at its first step in the second functional, once it is predicted to gain under 4 meV more in the first or 8 meV in the second, and that gain is counted. One that runs out of steps may have up to 50 meV left. The size correction (after Kumagai and Oba) uses a static permittivity of 8.6 to 19.3 by axis. Of three sites it is on the one that is lowest at a charge of 0, by 0.06 and 0.12 eV in PBEsol. Its other charges were started only there, and on another site its levels may differ.", "An electron that might trap itself beside it wasn't sought. Only the nearest neighbours are listed, so longer bonds may be left out."], "caution": "Some of these results are doubtful; see the notes after them.", "values": {"host_band_gap_eV": 1.25, "stable_charges": [2, 0], "further_charges_may_be_stable": true, "transition_levels": [{"charges": "+2/0", "above_valence_band_eV": null, "below_conduction_band_eV": null}]}, "structure": {"cell": {"a": 13.063, "b": 3.724, "c": 10.424, "beta": 91.78}, "sites": [["In", "4i", 0.0912, 0, 0.4362], ["Si", "4i", 0.403, 0, 0.2054], ["Se", "4i", 0.1432, 0, 0.9197], ["Se", "4i", 0.3118, 0, 0.3888], ["Se", "4i", 0.4239, 0, 0.7574]], "relaxed_in": "r²SCAN+rVV10", "starting_structure": "a calculated one from the Alexandria database"}, "ground_state": {"method": "r²SCAN+rVV10", "program": "our DFT code", "energy_above_hull_meV_per_atom": 112, "magnetic_order": "none"}, "notes_on_the_results": {"notes": ["VASP then ran HSE06 on two of the defect's structures and on the perfect cell, with the atoms held. Those are the states that were stable in r²SCAN or might become so, and the hybrid hasn't tested any other charge. The valence-band top is the perfect cell's highest level, moved by HSE06's own step from its k-point to the true top, and the gap of 1.3 eV is HSE06's by our DFT code. The step from the perfect cell's highest filled level to the valence-band top is 0.39 eV, by two HSE06 runs in our DFT code on r²SCAN+rVV10's structures: the perfect supercell at its one k-point, and the crystal's own cell on a k-mesh. Having only one k-point shifts that level, usually downwards through the exact exchange, and counting the step from it cancels that error.", "As the Fermi level rises through the gap, the defect's charge goes from +2 to 0. A charge between +2 and 0 may be stable too. No negative state was found to be stable in the gap.", "Counting from the valence-band top, the study from r²SCAN+rVV10's energies, in the same gap, has no level in the gap.", "At a charge of 0, it has 1 Si at 2.12 Å, where Se had 1 Si at 2.28 Å. At a charge of +2, it has 1 Si at 2.14 Å and 1 In at 2.50 Å, where Se had 1 Si at 2.28 Å, and lies 0.3 Å off the site, and 2 In atoms have moved 0.6 to 0.7 Å off their sites.", "That near the valence-band top, and at so high a charge, (+2/0) may not lie in the gap at all, given the error of the correction for the cell's size.", "With two or more holes, this defect may have a lower structure than the search found, since the atoms around it can then bond or move in more ways than were tried. So the values that this is likeliest to change aren't given, and the others are for the structures that were found.", "The remaining notes are on the crystal's structure and ground state.", "The crystal lies 112 meV per atom above another structure of this formula, one built by analogy with a form of InSiTe₃, in space group P-31m.", "At its size, the gap in r²SCAN+rVV10 is typically 20 to 40% too narrow, by our tests, and can be under half the real one."]}, "run_times": {"this_property": ["Our DFT code, r²SCAN single point, 2 runs (10 atoms): 14 s (40 k-points) and 23 s (160 k-points) on 4 vCPUs (AMD EPYC).", "Our DFT code, r²SCAN single point with band energies (10 atoms, 40 k-points, bands at 100 k-points): 13 s on 16 vCPUs (AMD EPYC).", "Our DFT code, r²SCAN single point with band energies, 2 runs (10 atoms, 40 k-points): 21 s (bands at 54 k-points) and 25 s (bands at 50 k-points) on 4 vCPUs (AMD EPYC).", "Our DFT code, HSE06 single point with band energies (10 atoms, 80 k-points, bands at 4 k-points): 3.2 min on 16 vCPUs (AMD EPYC).", "Our DFT code, r²SCAN single point with band energies (10 atoms, 96 k-points, bands at 4 k-points): 28 s on 4 vCPUs (Intel Xeon).", "Our DFT code, r²SCAN DFPT Γ-point phonons, permittivity and Born charges with their ground state (10 atoms, 96 k-points, further k-points of its own for the field's response): 44 s on 16 vCPUs (AMD EPYC).", "pydefect, finite-size charge corrections, 35 runs: 2 to 5 s each on 4 vCPUs (AMD EPYC), summing to 1.9 min.", "Our DFT code, HSE06 single point of the perfect supercell for the step to the valence-band top (50 atoms, 1 k-point): 13 s on 16 vCPUs (Intel Xeon).", "Our DFT code, HSE06 single point with band edges for the step to the valence-band top (10 atoms, 84 k-points): 24 s on 16 vCPUs (Intel Xeon).", "Its runs, timed or not, include those on the perfect crystal, and the semilocal search for the defect's structures."]}}